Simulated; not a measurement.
{"formula": "DyPS4", "space_group": "I4_1/acd", "property": "point defect", "of": {"defect": "Y on Dy's site", "site": ["Dy", "8b", 0, 0.25, 0.125]}, "method": {"name": "HSE06 supercell at one k-point, with the atoms held where r²SCAN left them after a search in PBEsol, and corrected for its size", "program": "VASP 6.6.1, with our DFT code for the band gap and the permittivities, and pydefect 0.10.1 for the correction"}, "notes": ["An electron that might trap itself beside it wasn't sought. Only the nearest neighbours are listed, so longer bonds may be left out.", "The remaining notes are on the crystal's structure and ground state.", "Dy is calculated as trivalent, with its 4f electrons held in the core, so their moment and levels are left out. Its PAW file is pslibrary's, regenerated with an added f projector that was set by agreement with VASP.", "The gap in r²SCAN is usually too narrow, but the 4f levels that are left out, above all Pr's and Tb's, can really lie inside a wide gap, and make the real one narrower still."], "caution": "Some of these results are doubtful; see the notes after them.", "structure": {"origin_choice": 2, "cell": {"a": 10.723, "c": 19.05}, "sites": [["Dy", "8a", 0, 0.25, 0.375], ["Dy", "8b", 0, 0.25, 0.125], ["P", "16e", 0.0376, 0, 0.25], ["S", "32g", 0.0661, 0.0042, 0.8394], ["S", "32g", 0.0878, 0.1134, 0.0033]], "relaxed_in": "r²SCAN", "starting_structure": "a measured one from the Crystallography Open Database"}, "values": {"host_band_gap_eV": 3.21, "stable_charges": [0], "further_charges_may_be_stable": true, "transition_levels": []}, "ground_state": {"method": "r²SCAN", "program": "our DFT code", "energy_above_hull_meV_per_atom": 0, "magnetic_order_without_4f_moments": "none"}, "notes_on_the_results": {"notes": ["Charges from +2 to −2 were calculated, in a supercell of 48 atoms whose images lie 10.7 Å apart. There, at one mean-value k-point, away from Γ, VASP relaxed 16 defect structures with PBEsol, and then, with r²SCAN, the best at each charge that the defect held. A relaxation stops, often at its first step in the second functional, once it is predicted to gain under 4 meV more in the first or 8 meV in the second, and that gain is counted. One that runs out of steps may have up to 50 meV left. The size correction (after Kumagai and Oba) uses a static permittivity of 10.3 to 11.7 by axis. Of two sites it is on the one that is lowest at a charge of 0, by 0.00 eV in PBEsol. Its other charges were started only there, and on another site its levels may differ.", "VASP then ran HSE06 on two of the defect's structures and on the perfect cell, with the atoms held. Those are the states that were stable in r²SCAN or might become so, and the hybrid hasn't tested any other charge. The valence-band top is the perfect cell's highest level, moved by r²SCAN's step from its k-point to the true top, and the gap of 3.2 eV is HSE06's by our DFT code. The 4f electrons of Dy are held in the core, so any band edge, level or trapping that they would bring is left out.", "The study in r²SCAN has these doubts. A hole traps itself beside it by 0.20 eV, and in the perfect crystal by 0.19 eV, so the defect hardly binds it, and the energy and levels at a charge of +1 aren't counted. The hybrid ran only on its structures, so a level beside a charge of +1 isn't settled here either.", "The defect is neutral at every Fermi level, with no level found in the gap. No positive state was found to be stable in the gap (though the crossing (+1/0) lies only 0.06 eV inside the valence band). No negative state was found to be stable in the gap.", "Counting from the valence-band top, the study from r²SCAN's energies, in the same gap, has (+1/0) at 0.20 eV. That study's energy at a charge of +1 isn't plain r²SCAN's, whose self-interaction tends to spread a carrier. The trapped hole's energy is taken from its orbital, as calculated in the same structure without that carrier. Not all of that study's levels are settled.", "At a charge of 0, it has 8 S at 2.90 Å, where Dy had 8 S at 2.90 Å.", "HSE06 often makes so wide a gap too narrow, by a few tenths of an eV or, in the widest, by over 2 eV, so levels may lie further from one edge or both than is given, and one just inside the true gap may be missed."], "on_the_method": {"known_error": "This sort of defect wasn't checked systematically, but donors' levels deeper than 0.1 eV were 0.3 eV from measured ones on average, and anion vacancies' 0.5 eV."}}, "run_times": {"this_property": ["Our DFT code, r²SCAN single point (48 atoms, 16 k-points): 21 s on 4 vCPUs (Intel Xeon).", "Our DFT code, HSE06 single point with band energies (48 atoms, 2×2×2 k-mesh, bands at 2 k-points): 3.8 min on 32 vCPUs (AMD EPYC).", "Our DFT code, r²SCAN single point with band energies (48 atoms, 16 k-points, bands at 4 k-points): 16 s on 16 vCPUs (AMD EPYC).", "Our DFT code, r²SCAN DFPT Γ-point phonons, permittivity and Born charges with their ground state (48 atoms, 16 k-points, 16-point k-mesh for the field's response in a reduced basis): 17 min on 32 vCPUs (AMD EPYC).", "pydefect, finite-size charge corrections, 19 runs: 1 to 4 s each on 4 vCPUs, summing to 47 s.", "Its runs, timed or not, include those on the perfect crystal, and the semilocal search for the defect's structures."]}}